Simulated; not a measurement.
{"property": "how strain changes a point defect's energies", "host": "C11b MoSi2", "formula": "MoSi2", "defect": "a vacancy of Mo", "symbol": "v_Mo", "method": "Plane-wave PAW DFT, in a supercell of 108 sites with 6×6×4 k-points, Methfessel–Paxton smearing of 0.2 eV and the defect's own symmetry, at 0 K and without vibrations, dispersion or spin–orbit coupling. It started on that site and was rattled and relaxed, and no other site was searched. PBEsol relaxed the atoms to 0.005 eV/Å without strain, and to 0.01 at each strain of the series. r²SCAN and RPBE each moved the atoms again, without strain. Each method has its own lattice and elastic constants, and its cutoff's middle is 390 eV in PBEsol, 450 eV in r²SCAN and 390 eV in RPBE. Each relaxed cell was searched for lower electronic states of that symmetry. A strained one starts from the unstrained structure and magnetic order, so another form may come lower under strain. Dipoles come from the stress less the perfect supercell's, averaged over the defect's own symmetry.", "known_error": "On about 4×4×4 k-points the main method (PBEsol, or RPBE in Fe, Co and Ni) missed 63 measured volumes of solutes and vacancies in elemental metals by just over 25% of their mean size on average, with every clear sign right, which narrowly fails a mark that was set beforehand. It was worst in iron and for both vacancies that were checked, whose contractions came out about twice the measured ones. No compound was checked. The series' departures from straight lines depend on the k-mesh, and are unsure.", "definitions": "Strain and stress are positive in tension. The conventional cell's a lies along x and its b in the plane of x and y, and tensors are listed as xx, yy, zz, yz, xz and xy. The elastic dipole is minus the formation energy's slope in the strain, with the atoms' chemical potentials fixed. The relaxation volume is that energy's slope in the pressure, where 1 Å³ is 6.24 meV/GPa. It's the crystal's change of volume at a fixed number of sites. An atom's listed neighbours are only its nearest, and may leave out bonds that are over about a tenth longer. So these volumes and the series leave out the new site that a vacancy's atom may take elsewhere, which its formation volume and enthalpy would include. Under biaxial strain the crystal is a film on the named plane with a free face, and under uniaxial stress a bar along the named direction with free sides, both by linear elasticity.", "notes": ["In this host the slopes under biaxial strain or uniaxial stress may depend on the k-mesh. In three of eight repeats on a finer k-mesh in non-cubic metals, a single defect's slope under biaxial strain or uniaxial stress moved by 12 to 17%, while its volume held."], "host_crystal": {"space_group": "I4/mmm", "a_b_c_Å": {"PBEsol": [3.19, 3.19, 7.82], "r²SCAN": [3.202, 3.202, 7.818], "RPBE": [3.231, 3.231, 7.904]}, "volume_per_atom_Å3": {"PBEsol": 13.27, "r²SCAN": 13.36, "RPBE": 13.75}, "bulk_modulus_GPa": {"PBEsol": 219, "r²SCAN": 218, "RPBE": 198}, "elastic_constants_in_PBEsol_GPa": {"C11": 416, "C12": 121, "C13": 95, "C33": 523, "C44": 206, "C66": 201}}, "structure_in_PBEsol": {"point_group_within_0.04_Å": "4/mmm", "in_words": "A site of Mo, which in the perfect crystal has 10 neighbours at a mean 2.60 Å, is empty, with 10 Si at 2.54 to 2.62 Å from its middle.", "nearest_atoms_Å": ["Si 1.56 -1.56 -1.26", "Si 1.56 -1.56 1.25", "Si -1.56 1.56 -1.26", "Si -1.56 1.56 1.25", "Si -1.56 -1.56 -1.26", "Si -1.56 -1.56 1.25", "Si 1.56 1.56 -1.26", "Si 1.56 1.56 1.25", "Si 0.00 0.00 2.62", "Si 0.00 0.00 -2.63"]}, "elastic_dipole_eV": {"PBEsol": [-5.3, -5.3, -1.3, 0.0, 0.0, 0.0], "r²SCAN": [-5.4, -5.4, -1.2, 0.0, 0.0, 0.0], "RPBE": [-4.9, -4.9, -0.9, 0.0, 0.0, 0.0]}, "relaxation_volume_Å3": {"PBEsol": -3.0, "r²SCAN": -3.1, "RPBE": -3.0}, "slopes_of_the_formation_energy": {"meV_per_%_of_biaxial_strain": {"(0 0 1)": {"PBEsol": 101, "r²SCAN": 103, "RPBE": 94}}, "meV_per_%_of_strain_under_uniaxial_stress": {"[1 0 0]": {"PBEsol": 37, "r²SCAN": 39, "RPBE": 35}}}, "agreement_of_the_methods": "Each of the defect's volumes and slopes has 3 methods. Of the 3 that aren't close to zero, they agree on every sign, and their range is a median 9% of the largest size.", "series_in_PBEsol": {"hydrostatic_pressure": {"volume_change_%": [-1.5, 0.0, 1.5], "pressure_GPa": [3.39, 0.0, -3.16], "defect": {"change_in_formation_energy_meV": [-69, 0, 55], "mean_distance_from_an_empty_site_of_Mo_to_its_neighbours_Å": [2.536, 2.554, 2.571]}}, "biaxial_strain_on_(0 0 1)": {"strain_%": [-2.0, -1.0, 0.0, 1.0, 2.0], "stress_GPa": [-10.84, -5.22, 0.0, 4.82, 9.27], "volume_change_per_unit_strain": 1.64, "defect": {"change_in_formation_energy_meV": [-281, -120, 0, 82, 127], "mean_distance_from_an_empty_site_of_Mo_to_its_neighbours_Å": [2.517, 2.535, 2.554, 2.572, 2.591]}}, "uniaxial_stress_along_[1 0 0]": {"strain_%": [-1.0, 0.0, 1.0], "stress_GPa": [-3.78, 0.0, 3.65], "volume_change_per_unit_strain": 0.61, "defect": {"change_in_formation_energy_meV": [-48, 0, 28], "mean_distance_from_an_empty_site_of_Mo_to_its_neighbours_Å": [2.547, 2.554, 2.56]}}}, "run_times": ["PBEsol relaxation, in the DFT code (107 atoms): 14 s on 32 vCPUs (AMD EPYC).", "PBEsol relaxation and search for lower states of the perfect supercell, in the DFT code (108 atoms): 67 s on 32 vCPUs (AMD EPYC).", "PBEsol relaxation and search for lower states, in the DFT code (107 atoms): 109 s on 32 vCPUs (AMD EPYC).", "PBEsol relaxations and searches for lower states under strain of the perfect supercell, in the DFT code, 3 runs (108 atoms): 133 to 243 s each on 32 vCPUs (AMD EPYC).", "PBEsol relaxations and searches for lower states under strain, in the DFT code, 3 runs (107 atoms): 217 to 394 s each on 32 vCPUs (AMD EPYC).", "r²SCAN relaxation and search for lower states of the perfect supercell, in the DFT code (108 atoms): 162 s on 32 vCPUs (AMD EPYC).", "r²SCAN relaxation and search for lower states, in the DFT code (107 atoms): 194 s on 32 vCPUs (AMD EPYC).", "RPBE relaxation and search for lower states of the perfect supercell, in the DFT code (108 atoms): 75 s on 32 vCPUs (AMD EPYC).", "RPBE relaxation and search for lower states, in the DFT code (107 atoms): 125 s on 32 vCPUs (AMD EPYC)."]}